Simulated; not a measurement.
{"formula": "SrMg", "space_group": "Cmcm", "property": "Bader charges", "method": {"name": "r²SCAN, with Bader's analysis of the density", "program": "our DFT code", "known_error": "In our tests on over 100 crystals, our DFT code's and VASP's mean charges of an element differed by 0.01 e in the median, and by about 0.3 e at most, in perchlorates, where our DFT code's match a calculation with all the electrons."}, "notes": ["A Bader charge is not an oxidation state: in a salt it's usually smaller, and in an alloy it also counts how the atoms share the space.", "Our own script averages the atoms' charges, and gives any maximum of the density on a bond between two like atoms of a non-metal or metalloid to those atoms.", "Electrons between the atoms, as in an electride, count as an atom's unless the density has a maximum there."], "structure": {"cell": {"a": 4.347, "b": 13.43, "c": 5.398}, "sites": [["Sr", "4c", 0, 0.1532, 0.25], ["Mg", "4c", 0, 0.4368, 0.25]], "relaxed_in": "r²SCAN", "starting_structure": "a calculated one from the Alexandria database"}, "values": {"mean_charges_e": {"Sr": 1.15, "Mg": -1.15}, "mean_basin_volumes_Å3": {"Sr": 27.9, "Mg": 50.9}}, "ground_state": {"method": "r²SCAN", "program": "our DFT code", "energy_above_hull_meV_per_atom": 78, "magnetic_order": "none"}, "notes_on_the_results": {"notes": ["The remaining notes are on the crystal's structure and ground state.", "Another structure of this formula, in space group Pm-3m, lies 41 meV per atom below the crystal."]}, "run_times": {"this_property": ["Our DFT code, r²SCAN single point with Bader charges (4 atoms, 1,350 k-points): 13 s on 4 vCPUs (AMD EPYC)."]}}